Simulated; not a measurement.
{"series": "dissociative adsorption, as the crystal changes (reaction: NH₂N(CH₃)₂(g) → NH₂* + N(CH₃)₂*; face: (110); cover of the other sites: none; site: two bonded surface atoms)", "what_changes": "the crystal", "about": "These values are gathered from the members' own records, and the series may have further members that aren't given here. A pair of members is compared in the methods that have both. The methods disagree on it if two put it in opposite orders, each by more than any stated margin, and it's otherwise too close to tell if one is within that margin. Signs are counted likewise. A percentage is null where the mean size is within the margin. Agreement between methods doesn't show that they're right.", "quantities": [{"quantity": "the adsorption energy, in eV", "methods_and_checks": ["Plane-wave PAW DFT on slabs in VASP 6.6.1, with no zero-point terms. A learned potential proposed the structures, r²SCAN+rVV10 converged them, and any other method is a single point on those. This sort of step missed our check against measurements. Against 3 measured activation energies of hydrides' and HCl's sticking on Si(001) and Ge(001), with zero-point terms added and the lowest of our mechanisms for each, r²SCAN+rVV10 was off by 0.33 eV on average (98% of their mean size), and too low in each. On the same structures the error was 0.26 eV (77%) in HSE06-D3(BJ), 0.21 eV (62%) in rev-vdW-DF2, 0.19 eV (57%) in RPBE. An apparent activation energy of sticking is only a rough measure of the saddle's energy from the gas. These checks, and any counts of repeated searches, are from calculations in our DFT code, another code. On our DFT code's structures for 81 cases, VASP's barriers and energies differed from that code's by a mean 0.016 eV in r²SCAN+rVV10 (1.4% of their mean size), by 0.009 eV or less in HSE06-D3(BJ) and RPBE (under 1%), and by 0.031 eV in rev-vdW-DF2 (3%). In the 38 quickest of 64 cases that were repeated whole, r²SCAN+rVV10's values differed by a median 0.013 eV (1%). But three of those searches ended with another path or site, and had values up to fourfold, or 1.5 eV, apart. RPBE has no dispersion term, so can put a state that dispersion binds, as it does a large adsorbed molecule, far too high. The methods' agreement is therefore also counted without it."], "members": [{"member": "AlAs, at two bonded surface atoms (bare Al and bare As)", "note": "Its own record lists a doubt. In its lowest product a fragment is also bonded to a further atom of the surface, and other members may have missed such a form. Its reaction energy is for the product in which NH₂ goes to the As atom and N(CH₃)₂ to the Al atom, and its other values are for a path on which NH₂ goes to the Al atom and N(CH₃)₂ to the As atom.", "r²SCAN+rVV10": -1.89, "HSE06-D3(BJ)": -1.9, "rev-vdW-DF2": -1.7, "RPBE": -0.94}, {"member": "GaP, at two bonded surface atoms (bare Ga and bare P)", "note": "Its own record lists a doubt.", "r²SCAN+rVV10": -1.59, "HSE06-D3(BJ)": -1.61, "rev-vdW-DF2": -1.42, "RPBE": -0.64}, {"member": "InP, at two bonded surface atoms (bare In and bare P)", "note": "Its reaction energy is for the product in which NH₂ goes to the In atom and N(CH₃)₂ to the P atom, and its other values are for a path on which NH₂ goes to the P atom and N(CH₃)₂ to the In atom.", "r²SCAN+rVV10": -1.41, "HSE06-D3(BJ)": -1.43, "rev-vdW-DF2": -1.25, "RPBE": -0.56}], "agreement": {"margin": 0.03, "all methods but RPBE": {"on_each_member's_sign": {"agree": 3, "disagree": 0}, "on_each_pair's_order": {"agree": 3, "disagree": 0}}, "all methods": {"on_each_member's_sign": {"agree": 3, "disagree": 0}, "on_each_pair's_order": {"agree": 3, "disagree": 0}}, "HSE06-D3(BJ) against r²SCAN+rVV10": {"on_each_member's_sign": {"agree": 3, "disagree": 0}, "on_each_pair's_order": {"agree": 3, "disagree": 0}, "mean_difference": -0.0167, "mean_absolute_difference_as_percent_of_the_mean_size": 1.0, "mean_absolute_difference_in_changes_between_members_as_percent_of_their_mean_size": 2.1}, "rev-vdW-DF2 against r²SCAN+rVV10": {"on_each_member's_sign": {"agree": 3, "disagree": 0}, "on_each_pair's_order": {"agree": 3, "disagree": 0}, "mean_difference": 0.173, "mean_absolute_difference_as_percent_of_the_mean_size": 10.6, "mean_absolute_difference_in_changes_between_members_as_percent_of_their_mean_size": 6.3}, "RPBE against r²SCAN+rVV10": {"on_each_member's_sign": {"agree": 3, "disagree": 0}, "on_each_pair's_order": {"agree": 3, "disagree": 0}, "mean_difference": 0.917, "mean_absolute_difference_as_percent_of_the_mean_size": 56.2, "mean_absolute_difference_in_changes_between_members_as_percent_of_their_mean_size": 20.8}}}, {"quantity": "the reaction energy, in eV", "methods_and_checks": ["Plane-wave PAW DFT on slabs in VASP 6.6.1, with no zero-point terms. A learned potential proposed the structures, r²SCAN+rVV10 converged them, and any other method is a single point on those. This sort of step missed our check against measurements. Against 3 measured activation energies of hydrides' and HCl's sticking on Si(001) and Ge(001), with zero-point terms added and the lowest of our mechanisms for each, r²SCAN+rVV10 was off by 0.33 eV on average (98% of their mean size), and too low in each. On the same structures the error was 0.26 eV (77%) in HSE06-D3(BJ), 0.21 eV (62%) in rev-vdW-DF2, 0.19 eV (57%) in RPBE. An apparent activation energy of sticking is only a rough measure of the saddle's energy from the gas. These checks, and any counts of repeated searches, are from calculations in our DFT code, another code. On our DFT code's structures for 81 cases, VASP's barriers and energies differed from that code's by a mean 0.016 eV in r²SCAN+rVV10 (1.4% of their mean size), by 0.009 eV or less in HSE06-D3(BJ) and RPBE (under 1%), and by 0.031 eV in rev-vdW-DF2 (3%). In the 38 quickest of 64 cases that were repeated whole, r²SCAN+rVV10's values differed by a median 0.013 eV (1%). But three of those searches ended with another path or site, and had values up to fourfold, or 1.5 eV, apart. RPBE has no dispersion term, so can put a state that dispersion binds, as it does a large adsorbed molecule, far too high. The methods' agreement is therefore also counted without it."], "members": [{"member": "AlAs, at two bonded surface atoms (bare Al and bare As)", "note": "Its own record lists a doubt. In its lowest product a fragment is also bonded to a further atom of the surface, and other members may have missed such a form. Its reaction energy is for the product in which NH₂ goes to the As atom and N(CH₃)₂ to the Al atom, and its other values are for a path on which NH₂ goes to the Al atom and N(CH₃)₂ to the As atom.", "r²SCAN+rVV10": -2.18, "HSE06-D3(BJ)": -2.1, "rev-vdW-DF2": -2.0, "RPBE": -1.04}, {"member": "GaP, at two bonded surface atoms (bare Ga and bare P)", "note": "Its own record lists a doubt.", "r²SCAN+rVV10": -2.0, "HSE06-D3(BJ)": -2.02, "rev-vdW-DF2": -1.81, "RPBE": -0.88}, {"member": "InP, at two bonded surface atoms (bare In and bare P)", "note": "Its reaction energy is for the product in which NH₂ goes to the In atom and N(CH₃)₂ to the P atom, and its other values are for a path on which NH₂ goes to the P atom and N(CH₃)₂ to the In atom.", "r²SCAN+rVV10": -1.57, "HSE06-D3(BJ)": -1.6, "rev-vdW-DF2": -1.42, "RPBE": -0.63}], "agreement": {"margin": 0.03, "all methods but RPBE": {"on_each_member's_sign": {"agree": 3, "disagree": 0}, "on_each_pair's_order": {"agree": 3, "disagree": 0}}, "all methods": {"on_each_member's_sign": {"agree": 3, "disagree": 0}, "on_each_pair's_order": {"agree": 3, "disagree": 0}}, "HSE06-D3(BJ) against r²SCAN+rVV10": {"on_each_member's_sign": {"agree": 3, "disagree": 0}, "on_each_pair's_order": {"agree": 3, "disagree": 0}, "mean_difference": 0.01, "mean_absolute_difference_as_percent_of_the_mean_size": 2.3, "mean_absolute_difference_in_changes_between_members_as_percent_of_their_mean_size": 18.0}, "rev-vdW-DF2 against r²SCAN+rVV10": {"on_each_member's_sign": {"agree": 3, "disagree": 0}, "on_each_pair's_order": {"agree": 3, "disagree": 0}, "mean_difference": 0.173, "mean_absolute_difference_as_percent_of_the_mean_size": 9.0, "mean_absolute_difference_in_changes_between_members_as_percent_of_their_mean_size": 6.6}, "RPBE against r²SCAN+rVV10": {"on_each_member's_sign": {"agree": 3, "disagree": 0}, "on_each_pair's_order": {"agree": 3, "disagree": 0}, "mean_difference": 1.07, "mean_absolute_difference_as_percent_of_the_mean_size": 55.7, "mean_absolute_difference_in_changes_between_members_as_percent_of_their_mean_size": 32.8}}}]}